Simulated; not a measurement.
{"material": "amorphous Ti₈₅Te₁₅ oxide", "nominal_atomic_percent": {"O": 66.67, "Te": 5.0, "Ti": 28.33}, "how_its_cells_were_made": "The learned potential PET-MAD-S 1.6 cooled 6 melts of about 99 atoms (starting temperature 2900 to 3100 K) at 63 to 67 K/ps, with its pressure corrected to DFT's, to 45% of their starting temperature, and then to 300 K in a few ps. VASP, in r²SCAN+rVV10 without spin, then relaxed each glass's atoms and volume at 0 K. Springs kept the hot anions from pairing. So fast a quench leaves more disorder than a real glass has, and the composition may really crystallise or unmix.", "cell": "Number 1 of 6. One cell's values scatter about the glass's.", "atoms_in_the_cell": {"O": 66, "Te": 5, "Ti": 28}, "structure": {"method": "A learned potential's quench, last relaxed in r²SCAN+rVV10 by our DFT code.", "cubic_cell_side_angstrom": 10.634, "positions_angstrom": {"O": [[6.42, 4.7, 7.84], [4.54, 10.44, 0.42], [0.43, 5.83, 2.61], [9.43, 5.47, 4.53], [1.77, 7.25, 4.76], [9.71, 1.46, 10.42], [3.01, 4.94, 8.32], [4.83, 5.17, 10.18], [2.16, 0.33, 1.25], [10.18, 0.04, 1.63], [2.71, 10.32, 8.69], [5.32, 7.94, 1.54], [7.54, 0.46, 1.45], [3.93, 4.76, 5.7], [8.54, 5.65, 8.69], [2.32, 4.77, 3.56], [4.26, 6.95, 3.95], [7.93, 3.76, 5.97], [0.86, 3.86, 5.38], [6.82, 6.95, 10.37], [0.47, 3.4, 1.52], [2.89, 2.19, 4.5], [1.04, 8.48, 1.8], [2.32, 2.2, 7.52], [0.36, 6.09, 6.54], [8.25, 3.75, 0.52], [8.81, 10.55, 8.82], [6.69, 6.23, 5.56], [4.98, 0.81, 3.32], [6.24, 2.05, 5.71], [6.78, 10.02, 6.52], [1.08, 0.62, 5.96], [1.51, 1.79, 10.06], [4.21, 0.77, 6.04], [9.15, 7.41, 2.67], [8.48, 3.0, 8.61], [6.42, 1.35, 8.49], [1.17, 1.3, 3.1], [5.81, 2.67, 1.17], [9.56, 6.01, 0.21], [10.26, 9.49, 4.07], [5.23, 8.97, 5.04], [2.52, 4.26, 0.0], [8.6, 1.37, 6.68], [9.35, 8.57, 0.25], [2.69, 9.78, 3.65], [10.02, 7.83, 8.51], [0.34, 3.94, 9.01], [9.83, 2.12, 4.33], [4.11, 5.19, 1.83], [2.07, 7.37, 8.4], [7.66, 2.94, 3.14], [7.1, 9.55, 10.17], [3.92, 2.31, 9.78], [3.98, 7.65, 9.93], [8.22, 8.19, 5.28], [4.78, 3.13, 7.3], [2.97, 9.07, 6.48], [3.23, 2.67, 1.83], [1.59, 6.36, 0.5], [5.19, 9.41, 8.6], [7.39, 7.96, 7.89], [7.37, 0.55, 4.14], [6.83, 5.46, 2.21], [4.76, 7.11, 7.19], [5.14, 3.61, 3.93]], "Te": [[8.44, 4.46, 2.24], [8.41, 5.59, 6.13], [8.52, 8.93, 3.59], [9.7, 1.56, 8.32], [0.64, 7.83, 7.16]], "Ti": [[10.46, 7.21, 1.34], [6.54, 1.55, 2.4], [0.96, 2.13, 4.85], [8.81, 10.39, 0.26], [3.12, 0.69, 10.21], [6.49, 8.0, 6.31], [2.62, 0.47, 6.92], [0.57, 1.59, 1.05], [5.39, 8.92, 10.63], [2.06, 3.3, 8.95], [4.68, 5.06, 7.37], [6.71, 2.9, 7.44], [5.69, 6.25, 0.98], [0.94, 9.91, 2.81], [3.75, 8.39, 8.08], [3.25, 8.31, 4.66], [4.12, 5.18, 3.73], [3.15, 1.22, 2.85], [4.45, 2.84, 5.42], [0.75, 5.56, 4.64], [9.32, 4.47, 9.74], [4.38, 3.54, 0.5], [2.9, 6.08, 9.89], [5.72, 0.1, 5.12], [6.88, 10.29, 8.35], [8.42, 7.35, 9.48], [8.21, 2.03, 5.0], [1.73, 4.75, 1.75]]}}, "density": {"method": "The volume that VASP's r²SCAN+rVV10 gave after the learned potential's quench.", "known_error": "It was 4% from the measured density (root mean square) in 45 oxide glasses and dense films.", "g_per_cm3": 4.19}, "thermal_conductivity": {"method": "Calculated by the harmonic theory of Allen and Feldman, in r²SCAN+rVV10 without spin, by our plane-wave PAW DFT code. That relaxed the cell's atoms again at its volume, to 0.003 eV/Å, and found its force constants by perturbation theory, at 500 eV and Γ. They were interpolated to 4×4×4 wavevectors, with the long-ranged forces of the Born charges. A mode's diffusivity sums its couplings to the others by the heat flux, and we gave that sum's delta function a Gaussian's standard deviation of 1.2 meV, which is four spacings of the lower half of the modes. The modes have Bose–Einstein statistics, and the structure is frozen at every temperature. Anharmonicity, the long free paths of sound waves, any electrons' heat and a film's interfaces are left out.", "known_error": "It usually reads low, and it failed its check on films. For about 55 bulk oxide glasses at room temperature, it gave a median 0.8 of the measured value, and 0.65 to 1.1 for eight in ten. About a quarter of those were measured as diffusivities, which we multiplied by our own heat capacities. For 19 oxide and nitride films the median was 0.8 too, but that range was 0.5 to 1.6, and it predicted the changes between one laboratory's films no better than assuming none. In–Zn and In–Ga–Zn oxides read 0.45 to 0.75, and no oxide of Hf or Zr could be checked. Other temperatures are nearly unchecked, and the cold values can be much lower still, as Si₃N₄'s was at 100 K.", "at_300_k_w_per_m_k": 1.01, "along_x_y_and_z_at_300_k_w_per_m_k": [1.02, 1.1, 0.925], "by_temperature_w_per_m_k": {"100 K": 0.465, "150 K": 0.671, "200 K": 0.822, "250 K": 0.933, "300 K": 1.01, "400 K": 1.11, "500 K": 1.17, "600 K": 1.21}}, "dielectric_response": {"method": "Perturbation theory in r²SCAN+rVV10 by our DFT code, on a shifted 2×2×2 mesh, with the ions' part from the harmonic modes at Γ. One soft mode can dominate that part in a cell.", "known_error": "These weren't themselves checked against measurements. In 356 oxide cells both constants were a median 2% above those of a method in VASP, whose static constant erred by about 25% against measured oxides. That one was 1.6 to 1.8 times too high for five of nine films with much La or Zr, and only 0.4 to 0.6 of the four highest measured constants, those of Nb₂O₅, SrTa₂O₆, LaLuO₃ and a bismuth borate.", "electronic_dielectric_constant": 5.41, "static_dielectric_constant": 28.7, "mean_born_charges_e": {"O": -2.59, "Te": 4.4, "Ti": 5.33}}, "run_times": ["r²SCAN+rVV10 relaxation, perturbation theory with a field and Allen–Feldman sums in our DFT code (99 atoms): 519 s on 16 vCPUs (AMD EPYC)."]}